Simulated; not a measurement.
{"formula": "ScHfZn3", "space_group": "Cmcm", "property": "orbital make-up of the electronic states", "method": {"name": "r²SCAN, with Löwdin's projections of the states", "program": "our DFT code", "known_error": "In our tests on 61 crystals, our DFT code and VASP agreed within 0.05 eV on a centre and 1 point on a share nine times in ten, but another choice of orbitals often changes a share by 10 to 60% of itself, and typically moves a centre by 0.1 eV, or by 0.3 for an early metal's d and 0.7 for a metal's p."}, "notes": ["Our DFT code projects the states on free atoms' orbitals, made orthogonal by Löwdin's method, and our own script averages over energy, so counts and shares are approximate.", "A shell's centre is the mean energy of the middle 80% of its filled states, over all its element's atoms, and its marks are the means around their 10% and 90% points. Its count includes its share of the bonds, so a formally empty shell has one too.", "In our tests against measurement (in arXiv:1505.05245 and arXiv:2007.11150), r²SCAN put the d states of Zn and Cd 1.6 to 3.2 eV too high.", "Energies are from the Fermi level, and states are counted down to −17 eV. A shell may have gaps between its marks, so its centre is a mean and needn't be a level. Weight in a distant band can pull a mark far out, and the centre too.", "Densities of states are of both spins, and are converged to about 5%, except beside narrow peaks and in dips. Those at the Fermi level are averaged over about 0.1 eV, so beside a steep edge they take in its tail.", "The rest of the states lies in shells that aren't named, such as most elements' outer s, or in no orbital, as between the atoms. Most metals' empty p shells aren't projected on, so their neighbours' counts and shares take in part of that weight.", "The d shell of Sc is wide enough to take in part of the neighbours' states, so its weight in the filled states and at the Fermi level can be too high.", "These states are calculated without spin–orbit coupling, which would split Hf 5d."], "structure": {"cell": {"a": 3.219, "b": 25.816, "c": 4.223}, "sites": [["Sc", "4c", 0, 0.0739, 0.25], ["Hf", "4c", 0, 0.784, 0.25], ["Zn", "4c", 0, 0.3796, 0.25], ["Zn", "4c", 0, 0.4761, 0.25], ["Zn", "4c", 0, 0.6731, 0.25]], "relaxed_in": "r²SCAN", "starting_structure": "a calculated one from the Alexandria database"}, "values": {"filled_shells": {"Sc 3d": {"electrons_per_atom": 2.2, "centre_eV": -1.62, "lower_mark_eV": -5.4, "upper_mark_eV": -0.2}, "Hf 5d": {"electrons_per_atom": 3.4, "centre_eV": -1.67, "lower_mark_eV": -5.0, "upper_mark_eV": -0.2}, "Zn 3d": {"electrons_per_atom": 9.9, "centre_eV": -7.3, "lower_mark_eV": -7.7, "upper_mark_eV": -6.8}}, "states_at_the_fermi_level_per_eV_per_atom": 0.75, "mean_states_per_eV_per_atom_in_ranges_from_the_fermi_level": {"−1.5 to 0 eV": 0.69, "−0.3 to 0 eV": 0.71, "0 to 0.3 eV": 0.7, "0 to 1.5 eV": 0.54}, "shares_at_the_fermi_level_percent": {"Sc 3d": 37, "Hf 5d": 36, "Zn 3d": 2, "the rest": 25}, "states_at_the_fermi_level_per_eV_per_atom_of_its_element": {"Sc 3d": 1.37, "Hf 5d": 1.37, "Zn 3d": 0.02}}, "ground_state": {"method": "r²SCAN", "program": "our DFT code", "energy_above_hull_meV_per_atom": 17, "magnetic_order": "none"}, "notes_on_the_results": {"notes": ["Within 1.5 eV of the Fermi level the density of states, per eV and atom and averaged over about 0.1 eV, is highest (0.84) at −0.55 eV. It stays above half of that from −1.58 to +1.18 eV, which reaches beyond those 1.5 eV. Within 1.5 eV of the Fermi level it is lowest (0.34) at +1.40 eV."]}, "run_times": {"this_property": ["Our DFT code, r²SCAN single point with density of states (10 atoms, 1,089 k-points, 7,056-point k-mesh for the density of states): 82 s on 16 vCPUs (AMD EPYC)."]}}